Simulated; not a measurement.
{"material": "A free film of polar orthorhombic (Pca2₁) HfO2 with (110) faces, 8 layers of cations thick, at its crystal's own lattice, with 3 × (O added as a peroxide) on each face of the cell", "series": ["A free film of polar orthorhombic (Pca2₁) HfO2 with (110) faces, 8 layers of cations thick, at its crystal's own lattice, with both faces ended alike. What changes is the ending.", "A free film of HfO2 with faces that come from the fluorite cube's {110}, 8 layers of cations thick, at its crystal's own lattice, with 3 × (O added as a peroxide) on each face of the cell. What changes is the phase and its face.", "A free film of polar orthorhombic (Pca2₁) HfO2 with (110) faces, 8 layers of cations thick, at its crystal's own lattice, with n × (O added as a peroxide) on each face of the cell. What changes is the number n.", "A free film of a compound in the phase polar orthorhombic (Pca2₁) with (110) faces, 8 layers of cations thick, at its crystal's own lattice, with 3 × (O added as a peroxide) on each face of the cell. What changes is the compound."], "method": "Plane-wave PAW DFT in VASP 6.6.1, with static nuclei and a 600 eV cutoff, on a neutral periodic film of Hf16O38 with 14 Å of vacuum and a dipole correction. It was cut from the crystal's r²SCAN+rVV10 structure (indexed on a cell of 5.225, 5.015 and 5.038 Å at 90.0°, 90.0° and 90.0°), with a face of 5.038 × 7.242 Å at 90.0°. Energies are on a 2×1 k-mesh that is shifted off Γ. Levels are on a 2×2 one with Γ, which can miss a band's edge, and so are HSE06's energies, as differences from r²SCAN+rVV10's. One-shot HSE06 is HSE06's energy and levels on r²SCAN+rVV10's orbitals, without self-consistency. There is no vibrational energy, substrate or electrode. The learned potential PET-MAD, with an electrostatic term of ours, relaxed 612 arrangements of a face on 2 cuts of the crystal, with the inside held, and then 64 whole films. It also relaxed 13 starts made from the forms that like films take at another thickness or strain, in a smaller cell or in a like compound. This film comes from such a start. With steps from PET-MAD, r²SCAN+rVV10 relaxed 9 structures, and this is the lowest that keeps the phase. The others ended +0.00, +0.03, +0.03, +0.07, +0.16, +0.16, +0.20 and +0.20 eV from it. No larger cell was searched, and no other phase unless this film or a like one fell into it. Every atom was free, with no symmetry. The other functionals' values are single points on that structure and on its crystal's. By our own marks, a film keeps its phase if at most a twentieth of its middle layers' bonds break, as few are new, and as vectors they lie within 0.35 Å of the crystal's on average. A bond that moves by over 1.2 Å counts as broken.", "known_errors": ["We have no measured energy for this sort of ending.", "The crystals' ionisation energies in HSE06, one-shot or self-consistent, against 9 from photoemission on oxides and GaN: 7% off on average (our mark is 10%), and 3 are too large in size; the changes between them are 71% off (mark 50%), and 24 of 27 go the right way. This missed our marks.", "A search with twice the effort, from another seed, found a lower form, by over 0.02 J/m², in 3 of 34 films with an ending or moved ions that keep their phase. The largest gain was 0.09 J/m², or 8% of their mean surface energy.", "The records give the forms so found, but a film with no such start may have missed as much.", "In PBEsol, Quantum ESPRESSO's energies for each area differ from VASP's by 1.1% on average, in 82 of our bare films.", "On average over the 348 of our bare HfO2 films that had both, one-shot HSE06 differs from self-consistent HSE06 by 0.3% in the energy for each area, +0.05 eV (+0.6%) in the ionisation energy and +0.13 eV (+2.5%) in the gap.", "Another code, our DFT code, with its own PAW files, puts the polar, antipolar and tetragonal crystals' r²SCAN+rVV10 energies over the monoclinic's within 2.1 meV per cation of VASP's, and within 3.5%."], "thickness_at_the_crystal's_density_nm": 1.45, "r²SCAN+rVV10_phase": "Of the 78 bonds that its middle has as cut, it has broken 0, and it has made 0 new. As vectors they lie 0.10 Å from the crystal's. The coordination there is 6.8. So it keeps its phase.", "energies": {"about": "The film's energy over that of its crystal and the gases, for the area of its two faces, so it's their mean. The cell takes up 3 O2, as free molecules at 0 K.", "surface_energy_J_per_m2": {"r²SCAN+rVV10": 2.548, "r²SCAN": 2.431, "PBEsol": 2.11, "LDA": 1.906, "one-shot HSE06": 2.455, "spread_as_percent_of_the_main_value": 25}, "the_compound's_usual_phase": "monoclinic (P2₁/c)", "the_film's_energy_over_that_phase's_crystal_and_the_gases_meV_per_cation": {"r²SCAN+rVV10": 770.1, "r²SCAN": 753.6, "PBEsol": 660.5, "LDA": 591.2, "one-shot HSE06": 770.7}, "its_own_crystal's_part_of_that_meV_per_cation": {"r²SCAN+rVV10": 44.8, "r²SCAN": 61.7, "PBEsol": 60.0, "LDA": 48.6, "one-shot HSE06": 71.9}, "coverage": "8.22 × (O added as a peroxide) per nm²", "energy_of_the_change_from_the_bare_film_eV": {"for": "each (O added as a peroxide)", "r²SCAN+rVV10": 0.36, "r²SCAN": 0.462, "PBEsol": 0.325, "LDA": 0.025, "one-shot HSE06": 0.594, "methods_agree_on_the_sign": "too close to tell"}}, "r²SCAN+rVV10_stress": {"about": "The film's stress beyond its crystal's, as the mean of its two faces. It's positive where a face would shrink, and x is along the cell's first axis.", "surface_stress_N_per_m": {"xx": -3.86, "yy": -3.64, "xy": 0.0}}, "r²SCAN+rVV10_polarisation": {"cations'_mean_shift_against_the_anions_along_x_y_and_the_normal_A": {"in_the_crystal": [-0.287, 0.0, 0.0], "in_the_film's_middle": [-0.269, 0.0, 0.0]}, "about_that_shift": "The film's is the crystal's, plus the mean change in each middle cation's offset from the centre of the 8 anions that are its nearest in the unstrained crystal.", "that_shift_in_the_middle_along_the_crystal's_as_percent_of_it": 94}, "levels_eV": {"the_top's_vacuum_over_the_bottom's": {"r²SCAN+rVV10": 0.01, "r²SCAN": 0.01, "PBEsol": 0.01, "LDA": 0.01}, "about_the_edges": "Against the vacuum beside each face. The film's own edges are its last filled and first empty levels, wherever in the film they lie. The crystal's edges are those of the bulk, placed by the mean potential at the middle layers' cations, so they leave out surface states and confinement.", "the_film's_own_edges": {"r²SCAN+rVV10": {"top": {"ionisation_energy": 7.24, "electron_affinity": 4.32}, "bottom": {"ionisation_energy": 7.23, "electron_affinity": 4.31}, "gap": 2.92}, "one-shot HSE06": {"top": {"ionisation_energy": 8.05, "electron_affinity": 3.54}, "bottom": {"ionisation_energy": 8.04, "electron_affinity": 3.54}, "gap": 4.5}}, "the_crystal's_edges": {"r²SCAN+rVV10": {"top": {"ionisation_energy": 8.71, "electron_affinity": 3.7}, "bottom": {"ionisation_energy": 8.71, "electron_affinity": 3.7}, "gap": 5.01}, "one-shot HSE06": {"top": {"ionisation_energy": 9.47, "electron_affinity": 3.19}, "bottom": {"ionisation_energy": 9.46, "electron_affinity": 3.19}, "gap": 6.27}}, "change_in_the_crystal's_ionisation_energy_from_the_bare_film_as_the_faces'_mean": {"r²SCAN+rVV10": 2.47, "one-shot HSE06": 2.47, "methods_agree_on_the_sign": "yes"}, "a_triplet's_energy_over_this_state_in_r²SCAN+rVV10": "about 3.4. "}, "r²SCAN+rVV10_structure": {"about": "Coordinations are Hoppe's effective ones, with their weighted bond lengths. An anion's charge is Bader's, with its hydrogens'. A face's anions are those down to 1.2 Å under its outer layer of cations.", "space_group_within_0.05_A": "P2_1", "its_cut_leaves_two_like_faces": true, "the_crystal": {"coordination": 6.8, "bond_A": 2.131, "bader_charge_e": 2.66, "anions": ["4 O on 3 cations at 2.10 Å, -1.32 e", "4 O on 4 cations at 2.17 Å, -1.34 e"]}, "layers_of_cations_from_the_top": {"coordination": [6.1, 7.1, 6.8, 6.8, 6.8, 6.8, 7.1, 6.1], "bond_A": [2.07, 2.131, 2.133, 2.128, 2.128, 2.133, 2.131, 2.07], "bader_charge_e": [2.59, 2.64, 2.66, 2.66, 2.66, 2.66, 2.64, 2.59]}, "spacings_between_them_A": [1.607, 2.024, 1.604, 2.018, 1.605, 2.024, 1.606], "their_changes_from_the_crystal's_percent": [2.3, -1.1, 2.2, -1.4, 2.2, -1.1, 2.3], "each_face's_anions_and_any_foreign_ones_inside": {"top": ["2 O on 3 cations at 2.06 Å, -1.29 e", "2 O of a peroxide on 1 cation at 1.97 Å, -0.60 e", "3 O of a peroxide on 2 cations at 2.17 Å, -0.64 e", "1 O of a peroxide on 3 cations at 2.13 Å, -0.78 e"], "bottom": ["2 O on 3 cations at 2.06 Å, -1.29 e", "2 O of a peroxide on 1 cation at 1.97 Å, -0.61 e", "3 O of a peroxide on 2 cations at 2.17 Å, -0.64 e", "1 O of a peroxide on 3 cations at 2.14 Å, -0.78 e"]}, "cell_A": [[5.038, 0.0, 0.0], [0.0, 7.242, 0.0], [0.0, 0.0, 29.6]], "fractional_positions": {"O": "0.8718 0.9376 0.7629; 0.9196 0.1256 0.7514; 0.4051 0.6336 0.7321; 0.4052 0.4333 0.7289; 0.4008 0.0814 0.7169; 0.9272 0.5151 0.7128; 0.6043 0.0049 0.6849; 0.0786 0.8180 0.6729; 0.9887 0.2663 0.6512; 0.5871 0.6835 0.6486; 0.4872 0.3072 0.6448; 0.0982 0.5975 0.5998; 0.4990 0.0009 0.5968; 0.9930 0.9861 0.5922; 0.6117 0.4880 0.5668; 0.1105 0.2795 0.5541; 0.4971 0.7805 0.5277; 0.6055 0.1601 0.5251; 0.9955 0.7603 0.5243; 0.4955 0.4858 0.4756; 0.1053 0.0859 0.4749; 0.9970 0.4655 0.4722; 0.6105 0.9666 0.4458; 0.1116 0.7580 0.4330; 0.4929 0.2600 0.4077; 0.9988 0.2453 0.4032; 0.5982 0.6486 0.4002; 0.9871 0.9390 0.3551; 0.0868 0.5626 0.3513; 0.4889 0.9797 0.3488; 0.5782 0.4281 0.3271; 0.1049 0.2412 0.3151; 0.4271 0.7310 0.2872; 0.9013 0.1653 0.2831; 0.9051 0.8128 0.2711; 0.9047 0.6125 0.2678; 0.4194 0.1203 0.2485; 0.3720 0.3084 0.2371", "Hf": "0.7629 0.7638 0.7149; 0.7256 0.2773 0.7069; 0.2401 0.5411 0.6646; 0.2460 0.0489 0.6487; 0.7462 0.2416 0.5894; 0.7468 0.7480 0.5871; 0.2457 0.0086 0.5355; 0.2453 0.5288 0.5327; 0.7453 0.7173 0.4673; 0.7455 0.2375 0.4645; 0.2468 0.4981 0.4128; 0.2461 0.0045 0.4105; 0.7461 0.1973 0.3513; 0.7397 0.7051 0.3353; 0.2256 0.9687 0.2930; 0.2626 0.4823 0.2850"}}, "run_times": ["a crystal's r²SCAN+rVV10 relaxation in VASP, with steps from PET-MAD (12 atoms): 430 s on 8 vCPUs (AMD EPYC).", "a search of the faces with the learned potential PET-MAD, 7 runs (48 to 54 atoms): 126 to 233 s each on 16 vCPUs (AMD EPYC, Intel Xeon).", "a film's r²SCAN+rVV10 relaxation in VASP, with steps from PET-MAD, 10 runs (48 to 54 atoms): 324 to 929 s each on 16 vCPUs (AMD EPYC, Intel Xeon).", "relaxations with the learned potential PET-MAD, 9 runs (48 to 54 atoms): 25 to 71 s each on 8 vCPUs (AMD EPYC, Intel Xeon).", "a film's single points in VASP, in r²SCAN+rVV10, r²SCAN, PBEsol and the LDA, with Bader's charges by critic2, 2 runs (48 to 54 atoms): 598 to 1,425 s each on 16 vCPUs (AMD EPYC, Intel Xeon).", "a film's r²SCAN+rVV10 single point in VASP, as a triplet (54 atoms): 6,511 s on 16 vCPUs (Intel Xeon).", "a film's one-shot HSE06 single point in VASP, after one in r²SCAN+rVV10, 2 runs (48 to 54 atoms): 619 to 633 s each on 16 vCPUs (AMD EPYC).", "a crystal's single points in VASP, in r²SCAN+rVV10, r²SCAN, PBEsol and the LDA, with Bader's charges by critic2, 2 runs (12 atoms): 138 to 257 s each on 8 vCPUs (AMD EPYC, Intel Xeon).", "a crystal's one-shot HSE06 single point in VASP, after one in r²SCAN+rVV10, 3 runs (12 atoms): 124 to 135 s each on 8 vCPUs (AMD EPYC, Intel Xeon).", "a crystal's r²SCAN+rVV10 relaxation in VASP, with steps from PET-MAD (12 atoms): 473 s on 16 vCPUs (AMD EPYC).", "a crystal's single points in VASP, in r²SCAN+rVV10, r²SCAN, PBEsol and the LDA, with Bader's charges by critic2 (12 atoms): 176 s on 16 vCPUs (AMD EPYC).", "a film's HSE06 single point in VASP, after one in r²SCAN+rVV10 (48 atoms): 3,309 s on 32 vCPUs (Intel Xeon).", "a crystal's HSE06 single point in VASP, after one in r²SCAN+rVV10 (12 atoms): 1,012 s on 32 vCPUs (AMD EPYC).", "a molecule's r²SCAN+rVV10 relaxation in VASP, with steps from PET-MAD, and its single points in the other functionals (2 atoms): 832 s on 16 vCPUs (AMD EPYC)."]}